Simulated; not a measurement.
{"formula": "Cu2ZnSnSe4", "space_group": "I-4", "property": "point defect", "of": {"defect": "Cu vacancy", "site": ["Cu", "2a", 0, 0, 0]}, "method": {"name": "HSE06 supercell at one k-point, with the atoms relaxed from where r²SCAN left them after a search in PBEsol, and corrected for its size, with r²SCAN's changes of energy in a larger supercell of 96 atoms", "program": "VASP 6.6.1, with our DFT code for the band gap and the permittivities, and pydefect 0.10.1 for the correction", "known_error": "This sort of defect wasn't checked systematically, but donors' levels deeper than 0.1 eV were 0.3 eV from measured ones on average, and anion vacancies' 0.5 eV; those tests had no larger supercell, no relaxation in the hybrid and no host whose gap r²SCAN closes."}, "notes": ["An element's sites are numbered in the order in which the structure lists them.", "A shallow level's depth isn't the hybrid's own, since the model takes its mass and permittivity from the study in r²SCAN.", "The values leave out spin–orbit coupling.", "The remaining notes are on the crystal's structure and ground state.", "r²SCAN puts Cu's and Ag's filled d levels too high, so such a compound's gap is typically 0.6 to 1.1 eV too narrow, and can close."], "caution": "Some of these results are doubtful; see the notes after them.", "values": {"host_band_gap_eV": 0.99, "stable_charges": [0, -1], "transition_levels": [{"charges": "0/-1", "above_valence_band_eV": 0.03, "below_conduction_band_eV": 0.96, "kind": "shallow acceptor"}]}, "structure": {"cell": {"a": 5.699, "c": 11.383}, "sites": [["Cu", "2a", 0, 0, 0], ["Cu", "2c", 0, 0.5, 0.25], ["Zn", "2b", 0, 0, 0.5], ["Sn", "2d", 0, 0.5, 0.75], ["Se", "8g", 0.2332, 0.2591, 0.1201]], "relaxed_in": "r²SCAN", "starting_structure": "a calculated one from the Materials Project"}, "ground_state": {"method": "r²SCAN", "program": "our DFT code", "energy_above_hull_meV_per_atom": 6, "magnetic_order": "none"}, "notes_on_the_results": {"notes": ["Charges from +1 to −1 were calculated, in a supercell of 48 atoms whose images lie 10.7 Å apart. There, at one mean-value k-point, away from Γ, VASP relaxed twelve defect structures with PBEsol, and then, with r²SCAN, the best at each charge that the defect held. A relaxation stops, often at its first step in the second functional, once it is predicted to gain under 4 meV more in the first or 8 meV in the second, and that gain is counted. One that runs out of steps may have up to 50 meV left. The size correction (after Kumagai and Oba) uses a static permittivity of 13.8 to 13.9 by axis, from our DFT code's perturbation theory with r²SCAN. That functional gives this crystal a direct gap of only 0.07 eV, so the permittivity is a rough one, from a coarse k-mesh that avoids the points of high symmetry. Each of two sites of Cu had its own search through the charges. The numbers here are for the site Cu1, on which the defect costs least in r²SCAN, to within 0.1 eV, in mid-gap.", "VASP then relaxed the perfect cell and two of the defect's structures in HSE06, on the same lattice. The perfect cell's atoms moved by up to 0.03 Å, which gained 0.13 eV, and the defect's structures were given the same moves beforehand. The valence-band top is the perfect cell's highest level, moved by r²SCAN's step from its k-point to the true top. The gap of 0.99 eV is HSE06's by our DFT code on r²SCAN's structure, plus the 0.21 eV by which relaxing widened it at the cell's k-point.", "With r²SCAN, VASP also relaxed the states that are stable or nearly so in a larger supercell, of 96 atoms whose images lie 13.4 Å apart, and corrected them likewise. That changed their energies by +0.02 eV at −1. HSE06 wasn't run in that cell, and its energies at those charges are given the same changes.", "As the Fermi level rises through the gap, the defect's charge goes from 0 to −1. (0/−1) is shallow: no deeper state of its hole was found, and a hydrogen-like model with a calculated band mass of 0.38 free-electron masses binds it by roughly 0.027 eV. No positive state was found to be stable in the gap.", "Counting from the valence-band top, the study from r²SCAN's energies, in HSE06's gap of 0.78 eV on r²SCAN's structure, has (0/−1) shallow, about 0.027 eV from the valence-band top by a hydrogen-like model.", "At a charge of −1, its 4 nearest Se (at first 2.42 Å away) move about 0.15 Å inwards.", "In HSE06 some of the charge is in a band at a charge of 0, so that state is left out.", "The defect's own relaxation in HSE06 gained 0.01 eV at −1.", "The levels on the other site are only for information, and are from r²SCAN's energies in the first supercell, counted from HSE06's valence-band top. On Cu2 it costs 0.01 eV more in mid-gap, and has (0/−1) shallow, about 0.027 eV from the valence-band top by a hydrogen-like model.", "These further numbers aren't settled. A state at a charge of 0 isn't counted, since some of the charge is in a band. If it is counted, then by HSE06's own states, at 0 and −1, (0/−1) lies 0.11 eV above the valence-band top. The energy of so spread a hole depends on the cell. At its one k-point, the perfect crystal's highest filled level lies 0.14 eV below the valence-band top, and the hole gains up to 0.12 eV by exchange with itself."]}, "run_times": {"this_property": ["Our DFT code, r²SCAN single point (8 atoms, 4×4×4 k-mesh): 9 s on 4 vCPUs (AMD EPYC).", "Our DFT code, HSE06 single point with band energies, 2 runs (8 atoms, 75 k-points): 54 s (bands at 1 k-point) and 71 s (bands at 3 k-points) on 16 vCPUs (AMD EPYC).", "Our DFT code, HSE06 single point (8 atoms, 75 k-points): 39 s on 16 vCPUs (AMD EPYC).", "Our DFT code, r²SCAN single point with band energies (8 atoms, 5×5×5 k-mesh, bands at 4 k-points): 10 s on 4 vCPUs (AMD EPYC).", "Our DFT code, r²SCAN DFPT permittivity and Born charges with their ground state (8 atoms, 4×4×4 k-mesh): 3.3 min on 16 vCPUs (AMD EPYC).", "Our DFT code, r²SCAN DFPT Γ-point phonons with their ground state (8 atoms, 4×4×4 k-mesh): 13 min on 16 vCPUs (AMD EPYC).", "pydefect, finite-size charge corrections, 12 runs: 2 to 4 s each on 4 vCPUs, summing to 33 s.", "Its runs, timed or not, include those on the perfect crystal, and the semilocal search for the defect's structures."]}}